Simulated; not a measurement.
{"film": "amorphous In–Y oxide (In:Y = 5:1)", "defect": "one added H", "series": "Added H atoms in amorphous In–Y oxide (In:Y = 5:1), from site to site", "method": "Plane-wave PAW DFT in our DFT code, at the one k-point (¼, ¼, ¼) and at the film's own fixed lattice. r²SCAN found the structures, with the middle of a smooth cutoff at 330 eV in the searches and then at 540 eV. HSE06, DD-PBE0 and HISS are single points at those structures, at 510 eV. DD-PBE0 has 1/ε∞ = 0.248 of exact exchange, by the film's calculated ε∞, and HISS is a double range-separated hybrid. An even number of electrons was relaxed without spin, and then tested for a lower magnetic state in r²SCAN, but in the hybrids only at saddles with a narrow gap. \"HSE06, relaxed\" is no single point, but has each structure converged again in HSE06. At each charge DFT relaxed starting structures about the site, and for a full shell that stayed there a learned potential proposed more. The lowest form at the site was taken, which needn't be the lowest in the cell. Where hops were searched, it then settled, step by step, into any lower minimum that it reaches with its electrons kept, either over less than 0.2 eV or, if that minimum is no hop away, by a way no higher than its lowest hop. Values are for the settled form unless they say otherwise. H was searched throughout one sphere, of radius 3.5 Å about an O, so its forms lie at different places. At +1 it's a hydroxyl. At −1 it was searched as H⁻ on metal, and separately as a hydroxyl beside two electrons that metals trap within 4.2 Å of the H, and a level takes the lower of those in each method unless it says otherwise. That second search mostly began by drawing two metals together as the O between them made way, or by making room for a lone pair on any Sn, Sb or Ge. It had no learned potential, hops or settling, so how fast its form arises is unknown, and charge 0 wasn't started from it. A formation energy has the Fermi level at the conduction edge, counts O from ½O₂ and H from ½H₂ at rest, and has Kumagai and Oba's correction for a charge's images. A level (q/q′) is the Fermi level at which those charges tie. Levels are counted from the same method's conduction edge in the perfect cell, with its atoms at rest, so a negative one is in the gap and a positive one in the band. That edge is at Γ, from a 2×2×2 mesh. Electrons that spread over more than a quarter of the atoms are the band's, and give no value. Atoms' shares and charges, lengths and harmonic wavenumbers are r²SCAN's. A free energy adds the ideal gas and three modes for each atom that comes or goes, and no other change in the film's vibrations or edges. To see whether the glass itself had relaxed, each full shell's form was undone, with any missing O put back in the best of up to 25 holes. A form one hop away wasn't, and may include such a gain. It's the end of one of the lowest few hops, and others may end lower. A metal counts as bonded to O and to H within 2.65 and 2.45 Å for In and 2.95 and 2.7 Å for Y. A bond to O is broken or made if it passes that by 0.15 Å on both sides. Coordinates are in Å from the O, the vacant site, the H or the middle of two H.", "film's_making": "The film is modelled by 6 cubic and periodic cells of 150 atoms, with no surface and no hydrogen of their own. They're fully oxidised (In at +3, Y at +3), so no cation dopes them, and they have no carriers. A learned potential cooled each from a melt, at 30 K/ps from 1,900 to 700 K, at no pressure. Its cations began mixed at random, and cells so small can't show whether they would separate. 2 more of this film's cells were dropped for beginning to crystallise. r²SCAN relaxed the cells to zero pressure, though a cube keeps a shear stress, mostly of 1 to 2 GPa, and aged them: it put a vacancy (neutral, and +2) or a proton at each O, or a hydride beside each metal atom, relaxed, undid that and relaxed again, and kept forms that were over 0.04 eV lower with no O–O or metal–metal bond. A wider search can still find lower ones. A sputtered or ALD film isn't made so, and its structure may differ.", "known_errors": "A random sample of defects was repeated, across some tens of amorphous oxides of In or Sn with various other cations. At the same structures, 34 r²SCAN levels differed in VASP by 0.03 eV, and 70 formation energies by 0.05 (root mean squares; 2 and 4% of the gap). From each method's conduction edge, 136 levels lay on average 0.53 eV higher in r²SCAN than in the RPA with G₀W₀'s edge, and 0.38 higher in HSE06 (20 and 14% of G₀W₀'s gap). DD-PBE0's and HISS's differed from the RPA's by 2 and 4% of it (root mean squares), though their gaps are 19 and 23% wider. None of those was a one-electron level, or that of a hydroxyl's own search. At 16 sites in ten oxides with other cations than In, Ga and Zn, about 50% more starts were added to r²SCAN's search for a hydroxyl at −1. Fourteen kept their energy within 0.05 eV. One came out 0.09 eV higher, and one 0.74 lower, which lowers its level by about a third of r²SCAN's gap. The following tests are of the same methods in amorphous In–Ga–Zn oxides. At 34 sites r²SCAN's search was repeated with twice the effort and another seed. Of their 60 forms, 49 kept their energy within 0.05 eV. Seven came out lower, by up to 0.4 eV (about 30% of r²SCAN's gap), and four higher, by up to 0.75. Forms in five compositions were relaxed again in cells eight times as large, in r²SCAN at the lower cutoff and with no new search. Some bare vacancies then gave their electrons to the band, and fell by 0.4 to 1.5 eV (30% of r²SCAN's gap or more), so the small cell can hold forms that a film wouldn't. They were all three neutral ones whose filled level lay within 0.3 eV of the conduction edge, three of 13 from there to 0.7, and seven of nine at +1 within 0.6, but none of 13 deeper forms. With electrons kept at the defect, 39 levels moved by 0.05 eV (root mean square; 4% of that gap), and 81 formation energies by 0.06, but 20 others, in which more than five atoms move over 0.5 Å, by 0.18 (15%). Those tests were made before the hydroxyl was searched at −1. With about twice the starts its energy stayed within 0.05 eV at 17 of 24 sites, fell at six, by up to 0.3 eV (about 25% of r²SCAN's gap), and rose at one, by 0.4. A site then also starts from the whole cell's other minima, which lowered about one in eight, by a median of 0.3 eV and up to 1.2. Others may be missed by as much. In cells eight times as large, 20 forms with two electrons trapped beside one H were relaxed again too. Five of the nine whose filled level lay over r²SCAN's conduction edge or within 0.3 eV of it gave them to the band, but none of 11 deeper ones. With their electrons kept, their levels moved by 0.05 eV (root mean square; 3% of r²SCAN's gap). With the hydroxyl, 13 r²SCAN levels differed in VASP by 0.02 eV (2% of the gap), and 11 lay on average 0.57 eV over the RPA's, HSE06's 0.36 over, DD-PBE0's 0.04 under and HISS's 0.06 over (19, 12, 1 and 2% of G₀W₀'s gap). The correction for images puts its whole charge at the H, which by a model of two point charges lowers its level by about 0.02 eV.", "lab_check": "Nothing that this method gives for defects in this film has been checked against measurements. Against six measured amorphous oxides with Sn or Mg, HSE06's gaps were on average 31% too narrow, and HISS's and DD-PBE0's 12 and 15% off (root mean squares). What follows is of the same method in oxides of In, Ga and Zn alone. We found no measured thermodynamic level or formation energy of this defect in an amorphous film, so those and their trends with composition are unchecked. r²SCAN and HSE06 make H a shallow donor in crystalline ZnO, In₂O₃ and β-Ga₂O₃, as H or muonium is observed to be, while DD-PBE0 and HISS put its (+1/−1) level 0.3 eV under β-Ga₂O₃'s conduction edge. In dense amorphous InGaZnO₄ each method makes the lowest H⁺ stabler than the lowest H⁻ up to the conduction edge, in all eight cells, and in HSE06 no neutral atom was stable at any of 58 sites, as measured carriers and muons imply. A hydroxyl beside two trapped electrons, which was searched after that check, is stabler than the cell's lowest H⁺ at the edge in one of them in DD-PBE0 and HISS, and in none in r²SCAN or HSE06. With no bar set, H⁻'s filled level there (at the 50 or so sites where it stood out from the valence band) was on average 27% shallower in HSE06 than a measured state that grows with H but may be OH's, and 3 to 6% deeper in HISS and DD-PBE0. Five of hydrogen's harmonic wavenumbers in crystalline ZnO and In₂O₃ were 5.3% from measured ones in r²SCAN (root mean square, with the stretches' anharmonicity taken out), which just misses our bar of 5%. HSE06's gap of amorphous InGaZnO₄ is 21% under measured ones, and DD-PBE0's and HISS's are 8 to 9% over.", "cell": {"atoms": "In50 Y10 O90", "side_Å": 12.64, "film's_density_g/cm³": 6.63}, "site": "cell 5, site 119, an O that was chosen at random, apart from its cell's others", "cell's_gap_eV": {"r²SCAN": 1.56, "HSE06": 2.49, "DD-PBE0": 3.17, "HISS": 3.35, "HSE06, relaxed": 2.53}, "calculated_static_permittivity_in_the_correction": 16.1, "charges": [{"charge": "+1", "starting_structures": "60, of which 11 went to another place or bonding", "hydrogen_is": "a hydroxyl", "hydrogen": [{"nearest_O_Å": 1.031, "next_O_Å": 1.47, "between_those_O_Å": 2.5, "nearest_O's_metals": "In at 2.18 Å (5 O), In at 2.28 Å (6 O), In at 2.34 Å (6 O)", "Bader_charge_e": 0.62}], "from_the_chosen_site_Å": 2.98, "film's_change": {"furthest_move": "In by 0.78 Å", "move_over_0.5_Å": "1 In", "bonds_broken": "2 In–O", "bonds_made": "1 In–O"}, "atoms_within_3.5_Å_xyz": "H 0.00 0.00 0.00; O -0.97 -0.35 0.08; O 1.38 0.48 -0.16; In 0.55 1.03 -2.05; In -1.03 -0.37 2.26; O 1.07 -0.54 2.49; In -0.93 -2.68 -0.17; O -1.29 0.35 -2.70; In -2.76 -0.05 -1.30; In 2.23 1.34 1.63; O 0.07 2.93 -1.18; In 2.24 -1.88 1.22; O 1.82 -0.58 -2.60; O -1.79 1.56 2.32; O -1.70 -2.34 1.74", "H's_wavenumbers_cm⁻¹": [2399, 1350, 1052], "formation_energy_eV": {"r²SCAN": -0.75, "HSE06": -0.63, "DD-PBE0": -0.33, "HISS": -0.31, "HSE06, relaxed": -0.6}, "of_which_the_images'_correction_in_r²SCAN_eV": 0.09, "to_add_for_a_free_energy_eV": {"for its H, against 0.05 bar of H₂": {"100 °C": 0.42, "250 °C": 0.54}}}, {"charge": "0", "searched_without": "any start from the hydroxyl beside trapped electrons, which with one electron may be a form too, and the lowest", "starting_structures": "2, of which 2 gave electrons to the conduction band", "no_form": "r²SCAN found none here, and the hybrids weren't tried."}, {"charge": "−1", "searched_as": "H⁻ on metal", "starting_structures": "45, of which 6 went to another place or bonding and 4 gave electrons to the conduction band", "hydrogen_is": "H on metal", "hydrogen": [{"nearest_O_Å": 2.497, "its_metals": "In at 1.96 Å (5 O), In at 2.02 Å (5 O), Y at 2.28 Å (7 O)", "Bader_charge_e": -0.53}], "from_the_chosen_site_Å": 2.09, "film's_change": {"furthest_move": "O by 0.55 Å", "move_over_0.5_Å": "1 O", "bonds_broken": "1 In–O", "bonds_made": "1 Y–O"}, "atoms_within_3.5_Å_xyz": "H 0.00 0.00 0.00; In -1.53 -1.16 0.40; In -0.04 1.71 1.07; Y 1.51 -1.58 0.64; O -2.15 0.99 0.79; O 1.73 0.55 1.81; O -0.15 -2.50 -0.68; O 0.85 2.34 -0.74; O -0.28 -1.68 2.04; O -0.73 -0.16 -2.66; O 2.20 -1.43 -1.79; In 0.52 1.57 -2.75; O -0.63 1.26 3.06", "H's_wavenumbers_cm⁻¹": [1265, 1112, 877], "highest_filled_Kohn–Sham_level_with_over_8%_on_H,_where_near_or_over_the_valence_edge_eV": {"r²SCAN": -1.32, "HSE06": -2.11, "DD-PBE0": -2.79, "HISS": -2.89, "HSE06, relaxed": -2.14}, "formation_energy_eV": {"r²SCAN": 1.03, "HSE06": 0.96, "DD-PBE0": 0.65, "HISS": 0.65, "HSE06, relaxed": 0.93}, "of_which_the_images'_correction_in_r²SCAN_eV": 0.08, "to_add_for_a_free_energy_eV": {"for its H, against 0.05 bar of H₂": {"100 °C": 0.32, "250 °C": 0.44}}}, {"charge": "−1", "searched_as": "a hydroxyl beside two trapped electrons", "starting_structures": "89, of which 8 went to another place or bonding, 41 gave electrons to the conduction band and 9 trapped their charge elsewhere in the film", "hydrogen_is": "a hydroxyl", "hydrogen": [{"nearest_O_Å": 1.018, "next_O_Å": 1.53, "between_those_O_Å": 2.54, "nearest_O's_metals": "In at 2.13 Å (5 O), In at 2.16 Å (5 O), Y at 2.37 Å (8 O)", "Bader_charge_e": 0.62}], "trapped_electrons": {"of_the_highest_filled_level": "In with 3 O has 31% (and gains 0.92 e), In with 5 O has 7% (and gains 0.16 e)", "closest_of_those_metals": "In–In at 2.99 Å, against 3.56 in the perfect film"}, "from_the_chosen_site_Å": 2.41, "film's_change": {"furthest_move": "O by 1.98 Å", "move_over_0.5_Å": "2 O", "bonds_broken": "2 In–O and 1 Y–O", "bonds_made": "2 Y–O"}, "atoms_within_3.5_Å_xyz": "H 0.00 0.00 0.00; O 0.20 -0.04 1.00; O -0.31 -0.11 -1.50; In -1.18 -1.60 1.46; In 0.95 1.65 -1.74; O 0.28 -2.59 0.32; O 1.31 2.43 0.29; In 0.35 1.82 2.09; Y 0.64 -2.17 -1.92; Y 1.88 -1.56 1.68; O 2.57 -1.41 -0.79; In -2.43 -0.43 -1.84; O -2.78 -1.56 0.14; In -2.33 2.09 0.77", "H's_wavenumbers_cm⁻¹": [2646, 1248, 1048], "trapped_electrons'_Kohn–Sham_level_eV": {"r²SCAN": -0.51, "HSE06": -1.02, "DD-PBE0": -1.67, "HISS": -1.5, "HSE06, relaxed": -1.06}, "formation_energy_eV": {"r²SCAN": 0.78, "HSE06": 0.6, "DD-PBE0": 0.29, "HISS": 0.36, "HSE06, relaxed": 0.57}, "of_which_the_images'_correction_in_r²SCAN_eV": 0.06, "to_add_for_a_free_energy_eV": {"for its H, against 0.05 bar of H₂": {"100 °C": 0.42}}, "relaxed_at_+1,_in_r²SCAN_at_the_lower_cutoff": {"over_the_form_given_at_+1_eV": 0.1, "film's_furthest_atom_from_its_first_place_Å": 0.44}}], "level_(+1/−1)_from_the_conduction_edge_eV": {"r²SCAN": 0.76, "HSE06": 0.61, "DD-PBE0": 0.31, "HISS": 0.34, "HSE06, relaxed": 0.59}, "that_level_with_each_form_at_−1_eV": {"searched as H⁻ on metal": {"r²SCAN": 0.89, "HSE06": 0.79, "DD-PBE0": 0.49, "HISS": 0.48, "HSE06, relaxed": 0.77}, "searched as a hydroxyl beside two trapped electrons": {"r²SCAN": 0.76, "HSE06": 0.61, "DD-PBE0": 0.31, "HISS": 0.34, "HSE06, relaxed": 0.59}}, "stable_charge_at_the_conduction_edge,_before_any_hop": {"r²SCAN": "+1", "HSE06": "+1", "DD-PBE0": "+1", "HISS": "+1", "HSE06, relaxed": "+1"}, "those_methods_agree_on_it": true, "note_on_the_runs": "A run of rough relaxations has up to four, with the time of all and the steps of the longest.", "run_times": ["rough r²SCAN relaxations of a search, in our DFT code, 58 runs (150 to 151 atoms): 72 to 1,951 s each on 4 vCPUs (AMD EPYC, AMD EPYC 9755, Intel Xeon).", "relaxations with a learned potential, and not DFT, 2 runs (151 atoms): 5 s each on one shared H100.", "r²SCAN relaxation and single point, in our DFT code, 4 runs (150 to 151 atoms): 223 to 697 s each on 8 vCPUs (AMD EPYC, Intel Xeon).", "single points in HSE06, DD-PBE0, HISS, with the search for lower states, in our DFT code, 4 runs (150 to 151 atoms): 42 to 53 s each on one H100.", "HSE06 relaxation and single point, in our DFT code, 4 runs (150 to 151 atoms): 22 to 27 s each on one H100.", "r²SCAN force constants by finite differences, in our DFT code, 3 runs (151 atoms): 192 to 370 s each on 8 vCPUs (AMD EPYC, Intel Xeon).", "the molecule H₂ in each method, in our DFT code (2 atoms): 56 s on one H200.", "single points in r²SCAN, HSE06, DD-PBE0, HISS, with the search for lower states, in our DFT code (150 atoms): 116 s on one H100.", "single points in HSE06, with the search for lower states, in our DFT code (150 atoms): 33 s on one H100."]}